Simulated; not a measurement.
{"fragment": "AlH(CH3)2", "formula": "AlC2H7", "covered_by": "dmap*, 4 in the cell, or 2.4 a nm²", "abbreviations": {"dmap": "1-dimethylamino-2-propoxide, C5H12NO"}, "face": "NiAl(110)", "about": "Part of a network of reactions for the thermal atomic layer deposition of NiAl on itself. The slab was cut from the crystal at rev-vdW-DF2's lattice (a = 2.881 Å), and is 6.2 Å thick, with its lowest 50% of atoms held and Al and Ni outermost. In rev-vdW-DF2 it had the lowest surface energy of 8 endings of 5 low-index faces that aren't polar, each in its smallest cell, at chemical potentials midway between those of the film's equilibria with its two neighbouring solids. In rev-vdW-DF2's tests of this slab with Cl, CO and an adatom, a finer k-mesh than the energies' moved an energy of adsorption by up to 0.02 eV (1.2%), a wider cell (where the site was the same) by 0.01 eV (1.1%), and more held layers by 0.04 eV (2.9%), where the percentages are of those energies' mean size.", "method": "Plane-wave PAW DFT in our DFT code. rev-vdW-DF2 made the structures and vibrations, from starts that learned potentials proposed, and r²SCAN+rVV10, optB88-vdW and RPBE are single points on those structures. optB88-vdW is close kin to rev-vdW-DF2, so their agreement shows little. RPBE has no dispersion, so it binds large fragments too weakly, to the slab and to each other. A star marks what is adsorbed. Energies are electronic, with no zero-point energy unless they say so. PET-MAD ran with D3 dispersion. The slab is Al56Ni56, with its lowest 56 atoms held, in a cell of 1.64 nm² by 27.5 Å, with a dipole correction. Its k-mesh is 2×2 shifted for structures and 3×3 for energies, which are extrapolated from a Gaussian smearing of 0.2 eV. Each energy had a search for lower electronic states. rev-vdW-DF2's also tested for a magnet, and the other methods have spin only where it found one. In a bond or a structure the slab's atoms are marked (s) and the layer's (l), and z is from the slab's highest atom under the layer alone. Atoms count as bonded within 1.22 times the sum of their covalent radii plus 0.1 Å, and hollows of different stacking aren't told apart. Wavenumbers are with the slab held still, so by the reduced mass the stretch of a bond to one of its atoms is too low, by up to about half where that atom is much the lighter. The layer is held still too, so the stretch of a heavy atom's bond to one of its light atoms can be several times too low. The layer's copies are spectators, and whatever the equation names is added to them. Every structure has that same count, which stay whole on the slab but are arranged anew, and its energy is taken against the layer alone, as its own search arranged it, which needn't be the lowest way. What is added can squeeze the spectators into the rest of a small cell, which can cost more than on a wide face at this coverage. Only a metal atom that is added, bare or in a complex, may bond to spectators, and not if one of its ligands is their like. Any other bond to one counts as another species, and so as another step. Whether such a layer would form, or last at a process's temperature, isn't tested here.", "the_layer_alone_in_rev-vdW-DF2": {"copies_by_their_bonds": {"N to 1 Al; O to 1 Al and 1 Ni": 2, "N to 1 Al; O to 1 Al": 1, "O to 2 Al": 1}}, "known_errors": ["Against 9 binding energies of H, O and small molecules on Ru, Rh and Ir, derived from measurements, the mean absolute error was 0.33 eV (29% of the mean size) in rev-vdW-DF2, 0.49 (43%) in r²SCAN+rVV10, 0.33 (29%) in optB88-vdW and 0.29 (25%) in RPBE. In rev-vdW-DF2, all of them were too strong. RPBE's error is mostly that of NH₃ and two alkanes, which it binds too weakly or not at all. In rev-vdW-DF2, 7 differences between them of over 0.2 eV (0.61 on average) were 25% off, and 100% had the right sign. So rev-vdW-DF2 missed our pass mark (0.2 eV and 25%, with differences under 50% off and 85% right in sign). Trends between faces are barely tested. No measured case had a halogen, a precursor or a large ligand, or was on Mo or a compound.", "In all 26 whole reactions that were checked against tabulated enthalpies (of metal halides, carbonyls and RuO₄), all four methods put the way from the gaseous precursor to the film too far uphill, by a mean 1.6 to 1.9 eV a molecule (47% to 57% of the mean size). Their spread doesn't show this error, and how it's shared among the steps is unknown.", "That check is of clean faces. Among spectators only two values were checked, water's binding among O on Ru and CO's barrier to burning among O on Rh (with 0.44 of a layer, against the measured 0.5), and the mean absolute error was 0.18 eV (20% of the mean size) in rev-vdW-DF2, 0.33 (37%) in r²SCAN+rVV10, 0.18 (21%) in optB88-vdW and 0.27 (30%) in RPBE. These are too few for a pass.", "A lower arrangement may exist. A fragment that is no step's reactant has seldom had such a start.", "Of 161 random states and tops on covered faces, a search twice as long from another seed found one lower by over 0.1 eV for 29 (18%), by 1.12 eV at most, and only a higher one for 25. It found one for 1 of the 2 that had none.", "In 14 random cases with no spin in the narrower cells, VASP's r²SCAN+rVV10 gave the saddles' heights over their two ends within 0.008 eV of this program's on average (1.0% of their mean size), and 0.04 eV at worst."], "search": "The learned potential PET-MAD relaxed 56 starts, and then 64 changes to the lowest. The starts brought the free molecule down onto the layer or into a hole in it, or took its poses from the clean face, so a lower form may lie behind a barrier. Some were set aside, as it broke up (3 starts); two spectators came within bonding distance (1 start); a spectator broke up (1 start). Another learned potential relaxed the lowest again. DFT relaxed 4 of the proposed structures.", "reaction": "AlH(CH3)2(g) → AlH(CH3)2*", "its_energy_eV": {"covered": {"rev-vdW-DF2": -1.67, "r²SCAN+rVV10": -2.04, "optB88-vdW": -1.76, "RPBE": -0.48, "range": "1.56 eV, 105% of their mean size (0.37 eV without RPBE)", "signs": "agree"}, "clean": {"rev-vdW-DF2": -1.78, "r²SCAN+rVV10": -2.09, "optB88-vdW": -1.72, "RPBE": -1.06}}, "rise_from_the_clean_face_eV": {"rev-vdW-DF2": 0.11, "r²SCAN+rVV10": 0.04, "optB88-vdW": -0.04, "RPBE": 0.58, "range": "0.62 eV, 322% of their mean size (0.15 eV without RPBE)", "signs": "differ"}, "in_rev-vdW-DF2": {"bonded": "Al to 1 Al and 1 Ni; H to 1 Ni; Al to a spectator's O", "bonded_on_the_clean_face": "Al to 2 Al and 2 Ni; H to 1 Ni", "bonds_to_the_slab_Å": {"Al1–Ni(s)": [2.77], "Al1–Al(s)": [3.13], "H10–Ni(s)": [1.55]}, "own_bonds_Å": {"Al1–C2": 2.02, "Al1–C6": 1.98, "Al1–H10": 1.8}, "bader_charge_e": 0.23, "bader_charges_e": {"Al1": 2.3, "C2": -0.65, "C6": -0.71}, "work_function_eV": {"the_layer_alone": 2.76, "with_it": 3.13}, "wavenumbers_cm-1": "77 110 144 150 182 216 229 259 321 344 539 563 610 636 674 694 914 1156 1179 1393 1409 1415 1421 1669 2901 2927 2975 2981 3010 3026", "to_the_nearest_spectators_Å": ["Al1–O(l) 1.86", "H5–H(l) 2.04", "H7–H(l) 2.12"], "structure_Å": "Al1 0.00 0.00 2.24; C2 -1.23 -0.56 3.74; H3 -0.74 -1.35 4.33; H4 -1.45 0.25 4.45; H5 -2.21 -0.95 3.42; C6 1.88 -0.14 2.86; H7 2.62 -0.49 2.13; H8 1.96 -0.76 3.77; H9 2.16 0.89 3.12; H10 -0.74 -1.05 0.98; Al(s) -0.54 2.11 -0.01; Ni(s) -0.51 -0.47 -0.44; O(l) -0.41 1.78 1.88; H(l) -3.97 -0.41 2.53; H(l) 3.85 -2.21 1.92"}, "notes": ["Some of the clean face's values are from a cell of another width.", "AlH(CH3)2* is bound differently on the clean face (Al to 2 Al and 2 Ni; H to 1 Ni), so the two faces' values are of unlike states."], "doubts": ["Some of these results are doubtful; see the notes after them."], "notes_on_the_results": {"doubts": ["In rev-vdW-DF2 1 of 4 starts of AlH(CH3)2* didn't stay as they were. The lowest of those became Al(CH3)2* + H*, 0.17 eV below the given state, which may be short-lived."]}, "run_times": ["a search for a fragment's layers with the learned potential PET-MAD (283 atoms): 6,608 s on 16 vCPUs (AMD EPYC).", "anneals by molecular dynamics, and relaxations with a learned potential, and not DFT (188 atoms): 114 s on one shared H100.", "relaxations with a learned potential, and not DFT, 2 runs (188 to 198 atoms): 2 to 3 s each on one shared H100.", "rev-vdW-DF2 relaxation of a slab in our DFT code, 9 runs (188 to 198 atoms): 220 to 1,163 s each on 16 vCPUs (AMD EPYC, Intel Xeon).", "rev-vdW-DF2 single point on a slab in our DFT code, with a search for lower electronic states, 6 runs (188 to 198 atoms): 45 to 2,565 s each on 16 vCPUs (AMD EPYC, Intel Xeon).", "a search for a fragment's poses with the learned potential PET-MAD (122 atoms): 1,419 s on 16 vCPUs (AMD EPYC).", "a search for a fragment's poses among spectators with the learned potential PET-MAD (198 atoms): 3,500 s on 16 vCPUs (Intel Xeon).", "r²SCAN+rVV10 single point on a slab in our DFT code, with a search for lower electronic states, 4 runs (188 to 198 atoms): 434 to 832 s each on 16 vCPUs (AMD EPYC, Intel Xeon).", "optB88-vdW single point on a slab in our DFT code, with a search for lower electronic states, 4 runs (188 to 198 atoms): 96 to 238 s each on 16 vCPUs (AMD EPYC, Intel Xeon).", "RPBE single point on a slab in our DFT code, with a search for lower electronic states, 4 runs (188 to 198 atoms): 74 to 181 s each on 16 vCPUs (AMD EPYC, Intel Xeon).", "rev-vdW-DF2 force constants of an adsorbate by finite differences in our DFT code, 2 runs (198 atoms): 1,027 to 2,260 s each on 16 vCPUs (AMD EPYC, Intel Xeon).", "rev-vdW-DF2 relaxation with a molecule's height held in our DFT code, with the learned potential PET-MAD choosing the steps (198 atoms): 674 s on 16 vCPUs (Intel Xeon)."]}